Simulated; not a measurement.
{"material": "amorphous SiO₂/largely crystalline HfO₂ with an oxide layer of 75% Li and 25% W", "family": "dipole layers between amorphous silica and largely crystalline hafnia", "design": {"dopant": "Li", "codopant": "W", "share": 25}, "added_cations_1e14_per_cm2": {"Li": 5.44, "W": 1.81}, "method": "Learned potentials made this structure. NEP89 quenched the two films, and PET-MAD relaxed them, and then, with every mass set to 25 u, melted the middle of the stack at 5000 K, held it at 3200 K for 4.5 ps, cooled it to 1400 K in 9 ps and then to 100 K, and relaxed it. r²SCAN at 500 eV (PAW, Γ point, dipole correction) then relaxed it for up to 12 steps, towards 0.12 eV/Å. Atoms tagged 0 stayed where the potentials put them, and those tagged 2 moved as one body. The undoped stacks' and crystalline oxides' values were calculated beforehand in the DFT code, with the same PAW files. A threshold shift is the vacuum step of a blank, which is the same stack with a layer of HfO₂, less this stack's.", "check_against_measurements": "This method missed its check: for six elements, differences between mean shifts were 0.32 V off, where 0.25 was allowed and predicting no change gives 0.44. That supports a large change's direction, and not its size. The other quantities are unchecked. No measured shift was compared for Li. No measured shift was compared for W.", "limits": "There is no silicon channel, gate metal or fixed charge, and the layer was put at the interface by hand. The potentials have no explicit long-range electrostatics. PET-MAD's energies favour large dipoles more than r²SCAN's do, so it probably exaggerates differences between layers. The slab's free faces can set its gap. The melt's height is fixed by an assumed volume for each oxide, which the added thickness mostly repeats.", "note": "This is one small glass. Its step scatters from glass to glass by 0.6 to 1.2 V, depending on the layer, so only the mean of many is a prediction. A state's shares are as the DFT code divides it among the atoms, and another division would give other shares.", "zero_of_the_shifts": "The blank only adds HfO₂ to HfO₂, which should shift nothing, yet its vacuum step lies 0.26 ± 0.05 V from that of the stack with no layer, for an unknown cause. So the zero of these shifts is unsure by about that much, and those from the blank were mostly more negative than the measured ones.", "threshold_shift_of_all_cells_V": {"mean": -0.741, "standard_error": 0.079, "cells": 127, "mean_from_the_stack_with_no_layer": -0.474}, "r2SCAN": {"vacuum_step_hafnia_less_silica_eV": -0.359, "slab_gap_eV": 3.161, "highest_filled_state_shares": {"Si": 0.0, "O": 0.96, "Hf": 0.04, "W": 0.0, "Li": 0.0}, "lowest_empty_state_shares": {"Si": 0.0, "O": 0.38, "Hf": 0.07, "W": 0.55, "Li": 0.0}, "threshold_shift_V": -1.733, "largest_force_left_eV_per_angstrom": 0.064, "dopants": {"Li": {"effective_coordination_number": 2.8, "oxygen_bond_angstrom": 1.936, "share_of_its_oxygens_on_Si": 0.77, "share_of_its_oxygens_on_Hf": 0.31}, "W": {"effective_coordination_number": 4.28, "oxygen_bond_angstrom": 1.825, "share_of_its_oxygens_on_Si": 0.0, "share_of_its_oxygens_on_Hf": 0.8}}, "Si_O_Si_bridges": 43, "oxygens_on_one_Si": 10, "O_O_bonds": 0}, "structure_from_the_learned_potentials": {"cell_angstrom": [10.5, 10.5, 28.0], "elements": "Si O Si Si Si O O O O Si O O Si O O O O O Si O O Si O O Si Si O Si O Si O O O O Si O O Si O Si O O O Si Si O Si Si Si O Si O O O Si O O O O O O O O Si O O O O O Si O O O Hf Hf Hf Hf Hf Hf O Hf O Hf O O O O O Hf Hf O O O O Hf O O O Hf O O O O O Hf O O O O Hf Hf Hf Hf O O O O O O O O Hf O Hf O O O Hf O O O O Hf O O O O Hf O Hf O O Hf O O W Li Li O Li Li Li O O O W O O O Li O", "tags": "11110110001110111110001100100110001001000111100100111100011001000011011112122121111121212221122221111212121121221211221111211221112211222222122211111111111111111", "positions_angstrom": [[7.855, 8.374, 14.488], [7.382, 10.274, 11.317], [3.824, 7.02, 12.824], [2.379, 7.45, 9.38], [8.864, 7.868, 6.285], [0.038, 2.166, 11.828], [1.433, 6.539, 10.279], [5.533, 2.681, 6.623], [7.373, 4.471, 5.983], [2.384, 2.802, 8.838], [9.918, 9.822, 12.092], [9.355, 4.146, 10.295], [5.546, 4.912, 11.722], [10.433, 10.126, 8.513], [4.886, 10.281, 10.52], [8.795, 1.245, 9.746], [8.533, 8.194, 10.362], [3.442, 1.842, 9.66], [7.539, 7.546, 9.249], [9.747, 3.645, 5.334], [7.304, 3.575, 8.427], [9.928, 2.061, 5.714], [4.131, 5.486, 12.374], [7.902, 8.255, 12.876], [4.35, 5.27, 8.742], [6.373, 3.944, 7.133], [3.124, 8.72, 10.027], [0.784, 9.171, 7.501], [3.167, 4.187, 8.623], [1.024, 6.264, 11.832], [10.12, 7.416, 17.681], [6.188, 0.344, 5.604], [8.029, 0.079, 7.449], [1.421, 7.861, 8.187], [0.214, 3.464, 10.979], [2.064, 2.247, 7.375], [4.922, 0.519, 7.956], [6.798, 2.727, 13.337], [10.311, 8.581, 6.364], [8.949, 4.845, 6.115], [3.718, 6.763, 8.822], [10.154, 6.782, 12.378], [9.219, 9.11, 15.039], [8.496, 4.591, 8.989], [4.835, 1.017, 9.51], [1.906, 10.106, 6.818], [2.13, 1.106, 6.242], [7.494, 1.29, 10.793], [5.07, 1.144, 6.456], [5.334, 5.141, 7.474], [4.734, 8.693, 10.426], [4.726, 7.967, 11.863], [6.185, 1.796, 9.98], [7.721, 5.945, 9.452], [7.746, 10.481, 5.843], [3.649, 1.097, 5.658], [9.071, 6.394, 5.61], [5.174, 4.898, 10.119], [6.823, 5.688, 12.204], [9.815, 1.931, 7.343], [0.899, 1.515, 5.243], [7.755, 3.62, 14.349], [9.45, 4.824, 7.672], [9.256, 0.728, 8.282], [8.181, 7.773, 7.77], [7.981, 8.925, 5.404], [5.579, 3.456, 12.502], [7.755, 2.175, 12.117], [8.751, 1.072, 5.126], [8.523, 9.178, 11.678], [6.003, 8.078, 9.532], [1.044, 3.01, 9.644], [10.073, 10.067, 17.996], [6.785, 9.045, 22.444], [3.143, 8.068, 15.846], [8.535, 6.461, 21.346], [5.032, 1.21, 21.343], [4.469, 5.381, 18.273], [5.032, 6.459, 21.347], [2.206, 7.084, 12.645], [7.709, 6.748, 17.302], [9.102, 5.375, 16.779], [10.36, 1.616, 18.352], [1.104, 4.59, 11.849], [1.531, 10.34, 22.814], [8.47, 6.24, 19.244], [10.288, 5.053, 20.866], [2.732, 4.08, 17.545], [10.284, 9.048, 22.445], [1.532, 6.46, 21.35], [10.28, 10.302, 20.861], [6.086, 1.581, 14.223], [4.476, 9.125, 17.042], [3.281, 10.297, 20.859], [10.284, 3.796, 22.447], [6.784, 2.322, 21.055], [1.531, 2.646, 22.871], [9.365, 1.547, 16.456], [5.435, 0.29, 15.549], [4.933, 3.358, 18.702], [6.733, 0.722, 17.063], [8.534, 7.897, 22.872], [7.604, 6.953, 15.178], [5.032, 10.338, 22.816], [6.649, 2.07, 18.568], [10.284, 7.578, 21.055], [3.342, 6.356, 16.927], [7.411, 3.33, 17.355], [8.531, 10.339, 22.82], [4.147, 9.11, 19.013], [8.534, 1.21, 21.345], [3.284, 9.046, 22.444], [8.512, 10.094, 16.688], [1.533, 7.9, 22.874], [1.533, 1.553, 16.913], [8.477, 1.451, 19.221], [6.785, 10.296, 20.86], [3.282, 7.572, 21.058], [4.81, 7.136, 19.235], [1.575, 6.632, 15.33], [3.684, 10.09, 14.72], [8.903, 3.518, 16.103], [10.283, 2.33, 21.052], [3.275, 2.174, 18.238], [7.574, 8.672, 17.631], [6.784, 7.572, 21.056], [8.53, 5.088, 22.817], [0.431, 8.522, 18.987], [10.236, 3.553, 18.139], [1.422, 1.236, 14.147], [5.033, 2.646, 22.869], [3.279, 5.045, 20.864], [10.191, 5.495, 18.626], [4.782, 0.812, 19.076], [6.781, 5.046, 20.861], [3.282, 2.323, 21.056], [5.031, 5.087, 22.819], [3.282, 3.794, 22.447], [8.535, 2.647, 22.873], [1.53, 1.212, 21.342], [1.317, 6.528, 19.291], [5.034, 7.897, 22.87], [6.783, 3.794, 22.445], [1.533, 5.089, 22.826], [4.182, 7.381, 14.338], [2.074, 4.979, 15.897], [10.305, 0.984, 13.15], [10.479, 8.351, 13.467], [1.528, 9.439, 15.83], [7.168, 5.53, 14.048], [8.439, 6.404, 11.772], [0.062, 0.586, 10.835], [6.039, 5.718, 17.258], [3.881, 1.454, 16.41], [3.099, 4.326, 14.672], [2.232, 0.57, 15.518], [0.56, 4.067, 15.652], [6.771, 9.456, 15.01], [2.294, 8.988, 18.538], [2.876, 4.024, 12.843], [1.669, 1.451, 19.291]]}, "structure_after_r2SCAN": {"cell_angstrom": [10.5, 10.5, 28.0], "elements": "Si O Si Si Si O O O O Si O O Si O O O O O Si O O Si O O Si Si O Si O Si O O O O Si O O Si O Si O O O Si Si O Si Si Si O Si O O O Si O O O O O O O O Si O O O O O Si O O O Hf Hf Hf Hf Hf Hf O Hf O Hf O O O O O Hf Hf O O O O Hf O O O Hf O O O O O Hf O O O O Hf Hf Hf Hf O O O O O O O O Hf O Hf O O O Hf O O O O Hf O O O O Hf O Hf O O Hf O O W Li Li O Li Li Li O O O W O O O Li O", "tags": "11110110001110111110001100100110001001000111100100111100011001000011011112122121111121212221122221111212121121221211221111211221112211222222122211111111111111111", "positions_angstrom": [[7.529, 8.177, 14.409], [7.299, 10.158, 11.206], [3.804, 6.938, 12.8], [2.36, 7.422, 9.386], [8.864, 7.868, 6.285], [-0.045, 2.161, 11.811], [1.396, 6.504, 10.257], [5.533, 2.681, 6.623], [7.373, 4.471, 5.983], [2.384, 2.802, 8.838], [9.756, 9.801, 12.177], [9.338, 4.152, 10.283], [5.507, 4.801, 11.683], [10.433, 10.126, 8.513], [4.818, 10.262, 10.528], [8.773, 1.22, 9.746], [8.548, 8.142, 10.343], [3.429, 1.836, 9.659], [7.528, 7.535, 9.24], [9.747, 3.645, 5.334], [7.304, 3.575, 8.427], [9.928, 2.061, 5.714], [4.108, 5.411, 12.331], [7.722, 8.127, 12.798], [4.35, 5.27, 8.742], [6.373, 3.944, 7.133], [3.097, 8.67, 10.078], [0.784, 9.171, 7.501], [3.167, 4.187, 8.623], [0.982, 6.254, 11.822], [9.589, 7.115, 17.616], [6.188, 0.344, 5.604], [8.029, 0.079, 7.449], [1.421, 7.861, 8.187], [0.182, 3.452, 10.97], [2.064, 2.247, 7.375], [4.922, 0.519, 7.956], [6.556, 2.526, 13.268], [10.311, 8.581, 6.364], [8.949, 4.845, 6.115], [3.718, 6.763, 8.822], [10.11, 6.782, 12.358], [8.853, 8.884, 15.056], [8.485, 4.593, 8.98], [4.807, 0.993, 9.51], [1.906, 10.106, 6.818], [2.13, 1.106, 6.242], [7.454, 1.191, 10.759], [5.07, 1.144, 6.456], [5.334, 5.141, 7.474], [4.717, 8.665, 10.453], [4.73, 7.917, 11.885], [6.17, 1.755, 9.95], [7.687, 5.933, 9.429], [7.746, 10.481, 5.843], [3.649, 1.097, 5.658], [9.071, 6.394, 5.61], [5.175, 4.868, 10.087], [6.823, 5.486, 12.18], [9.815, 1.931, 7.343], [0.899, 1.515, 5.243], [7.447, 3.389, 14.333], [9.45, 4.824, 7.672], [9.256, 0.728, 8.282], [8.181, 7.773, 7.77], [7.981, 8.925, 5.404], [5.426, 3.303, 12.366], [7.646, 1.992, 12.15], [8.751, 1.072, 5.126], [8.43, 9.088, 11.678], [5.993, 8.071, 9.54], [1.048, 3.008, 9.654], [9.613, 9.764, 17.93], [6.272, 8.707, 22.356], [2.786, 7.753, 15.689], [8.022, 6.123, 21.258], [4.52, 0.871, 21.255], [4.028, 5.075, 18.134], [4.52, 6.121, 21.259], [2.198, 7.055, 12.591], [7.266, 6.492, 17.211], [8.64, 5.091, 16.708], [9.893, 1.291, 18.29], [1.062, 4.579, 11.839], [1.019, 10.002, 22.726], [7.961, 5.906, 19.157], [9.775, 4.714, 20.778], [2.308, 3.769, 17.394], [9.771, 8.71, 22.357], [1.02, 6.121, 21.262], [9.768, 9.964, 20.773], [5.753, 1.378, 14.064], [3.968, 8.825, 16.966], [2.769, 9.959, 20.771], [9.771, 3.458, 22.359], [6.272, 1.984, 20.967], [1.018, 2.308, 22.783], [8.93, 1.239, 16.39], [5.044, 0.094, 15.367], [4.462, 3.054, 18.589], [6.237, 0.463, 16.959], [8.022, 7.559, 22.784], [7.249, 6.757, 15.082], [4.52, 10.0, 22.728], [6.166, 1.784, 18.493], [9.772, 7.24, 20.967], [2.881, 6.053, 16.797], [6.978, 3.03, 17.308], [8.019, 10.0, 22.732], [3.63, 8.786, 18.923], [8.022, 0.872, 21.257], [2.771, 8.708, 22.356], [8.024, 9.836, 16.655], [1.021, 7.561, 22.786], [1.111, 1.15, 16.836], [7.993, 1.119, 19.13], [6.273, 9.958, 20.772], [2.77, 7.234, 20.97], [4.3, 6.806, 19.14], [1.269, 6.318, 15.066], [3.323, 9.831, 14.566], [8.519, 3.224, 16.107], [9.77, 1.992, 20.964], [2.81, 1.854, 18.131], [7.097, 8.402, 17.593], [6.272, 7.234, 20.968], [8.018, 4.75, 22.729], [-0.079, 8.208, 18.921], [9.781, 3.237, 18.021], [1.064, 0.995, 14.063], [4.521, 2.308, 22.781], [2.767, 4.707, 20.776], [9.695, 5.18, 18.556], [4.265, 0.502, 18.98], [6.268, 4.708, 20.773], [2.77, 1.985, 20.968], [4.519, 4.749, 22.731], [2.769, 3.456, 22.359], [8.022, 2.309, 22.785], [1.018, 0.873, 21.254], [0.812, 6.215, 19.206], [4.521, 7.559, 22.782], [6.271, 3.456, 22.357], [1.021, 4.751, 22.738], [4.094, 7.174, 14.348], [1.697, 4.671, 15.733], [9.901, 1.055, 13.134], [10.288, 8.257, 13.696], [1.147, 9.094, 15.606], [7.113, 5.278, 14.002], [8.408, 6.302, 11.747], [0.087, 0.504, 10.961], [5.595, 5.444, 17.133], [3.457, 1.167, 16.283], [2.753, 3.968, 14.551], [1.844, 0.255, 15.404], [0.157, 3.801, 15.53], [6.414, 9.254, 14.896], [1.779, 8.676, 18.467], [2.84, 3.94, 12.713], [1.192, 1.174, 19.21]]}, "run_times": ["melt and quench of 2 cells with the learned potential PET-MAD, 64 runs (161 atoms): 2,930 to 5,419 s each on 4 vCPUs (AMD EPYC, Intel Xeon).", "r²SCAN relaxation, 127 runs (161 atoms): 95 to 744 s each on 16 vCPUs (AMD EPYC, Intel Xeon).", "HSE06 single point, 4 runs (161 atoms): 447 to 603 s each on 16 vCPUs (AMD EPYC, Intel Xeon)."]}